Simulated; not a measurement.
{"formula": "Pt12In3Ga", "space_group": "P4/mmm", "property": "Bader charges", "method": {"name": "r²SCAN, with Bader's analysis of the density", "program": "our DFT code", "known_error": "In our tests on over 100 crystals, our DFT code's and VASP's mean charges of an element differed by 0.01 e in the median, and by about 0.3 e at most, in perchlorates, where our DFT code's match a calculation with all the electrons."}, "notes": ["Sites are numbered by element in the order of the structure's list, and are given only where an element's atoms differ by 0.05 e or more.", "A Bader charge is not an oxidation state: in a salt it's usually smaller, and in an alloy it also counts how the atoms share the space.", "Our own script averages the atoms' charges, and gives any maximum of the density on a bond between two like atoms of a non-metal or metalloid to those atoms.", "Electrons between the atoms, as in an electride, count as an atom's unless the density has a maximum there.", "The values leave out spin–orbit coupling."], "values": {"mean_charges_e": {"Pt": -0.37, "In": 1.15, "Ga": 1.0}, "charges_of_unlike_sites_e": {"Pt1": -0.39, "Pt2": -0.28, "Pt3": -0.4, "Pt4": -0.38, "Pt5": -0.36}, "mean_basin_volumes_Å3": {"Pt": 17.1, "In": 12.7, "Ga": 10.3}}, "structure": {"cell": {"a": 3.99, "c": 15.942}, "sites": [["Pt", "1a", 0, 0, 0], ["Pt", "1b", 0, 0, 0.5], ["Pt", "2g", 0, 0, 0.2543], ["Pt", "4i", 0, 0.5, 0.1269], ["Pt", "4i", 0, 0.5, 0.3818], ["In", "1c", 0.5, 0.5, 0], ["In", "2h", 0.5, 0.5, 0.2536], ["Ga", "1d", 0.5, 0.5, 0.5]], "relaxed_in": "r²SCAN", "starting_structure": "a calculated one from the Alexandria database"}, "ground_state": {"method": "r²SCAN", "program": "our DFT code", "energy_above_hull_meV_per_atom": 8, "magnetic_order": "none"}, "run_times": {"this_property": ["Our DFT code, r²SCAN single point with Bader charges (16 atoms, 864 k-points): 45 s on 16 vCPUs (Intel Xeon)."]}}